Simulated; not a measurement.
{"formula": "Yb3Pd2Ga9", "space_group": "Immm", "property": "optical response and colour of a metal", "method": {"name": "r²SCAN", "program": "dft", "known_error": "In our tests on 21 metals, its reflectance near 633 nm missed the measured one by 4 percentage points in the median, but by 19 to 28 in copper, TiN and AuAl₂, and in an earlier test by 38 in VN."}, "notes": ["The spectrum is that of independent particles, without local fields or spin–orbit coupling. The free electrons' damping isn't calculated, but taken as 0.1 eV. The transitions between bands are smeared by 0.1 eV, and their lifetimes, which would smooth peaks and dips, are left out.", "A reflectance is a flat surface's at normal incidence, and the colour is that of its mirror reflection in daylight. They and ε are means over polarisations. The film is free-standing and has that mean ε, and the sunlight is AM1.5G. The sphere is far smaller than the wavelength, and a value for a range is a mean over photon energy.", "Correlation, which makes the electrons of a narrow f band heavier, is left out, so the real plasma energies are probably lower. r²SCAN misplaces the f levels of Yb, so the transitions from or to them are unreliable.", "The lowest plasmon is taken as the first energy at which ε₁ rises through zero with an ε₂ under 2, or under 5 if that zero is sharp. The strongest peak of energy loss can lie far higher. Over 8 eV ε₁ often grazes zero, so the plasmon can be many eV wide, and another zero could have counted. Its energy hasn't been tested against measurement.", "The remaining notes are on the crystal's structure and ground state.", "r²SCAN binds trivalent Yb too weakly, by about 0.6 eV for each Yb atom beyond its usual error, and divalent YbCl₂ by 0.4, in our tests against measurement. It also puts Yb's filled 4f levels too high, which narrows the gap of a compound of divalent Yb or closes it."], "caution": "The crystal's structure or ground state is in some doubt; see the notes after the results.", "structure": {"cell": {"a": 4.222, "b": 9.548, "c": 12.441}, "sites": [["Yb", "2a", 0, 0, 0], ["Yb", "4i", 0, 0, 0.299], ["Pd", "4h", 0, 0.182, 0.5], ["Ga", "2d", 0.5, 0, 0.5], ["Ga", "8l", 0, 0.2817, 0.1379], ["Ga", "8l", 0, 0.3668, 0.3447]], "relaxed_in": "r²SCAN", "starting_structure": "a calculated one from the Materials Project"}, "values": {"unscreened_plasma_energy_of_free_electrons_eV": 2.9, "least_unscreened_plasma_energy_over_polarisations_eV": 2.62, "polarisation_of_plasmon_and_onset": "along a", "lowest_plasmon_eV": 14.3, "interband_onset_eV": null, "reflectance_percent": {"450 nm": 56, "550 nm": 60, "633 nm": 59, "650 nm": 58}, "permittivity_at_633_nm": {"ε1": 3.0, "ε2": 30}, "interband_ε2": {"0.5 eV": 67, "0.75 eV": 49, "1 eV": 32, "1.25 eV": 33, "1.5 eV": 29, "2 eV": 30, "3 eV": 16, "5 eV": 7.6}, "colour_CIELAB": {"L*": 82, "a*": -2, "b*": 3, "C*": 3}, "sunlight_absorbed_by_an_opaque_piece_percent": 41, "daylight_through_a_10_nm_film_percent": 16, "width_of_hyperbolic_range_eV": 0.0, "absorption_of_a_small_sphere_in_water_um2_per_um3": {"400 to 700 nm": 12, "700 to 1350 nm": 4.3}, "mean_interband_ε2_from_800_to_2500_nm": 40}, "ground_state": {"method": "r²SCAN", "program": "dft", "energy_above_hull_meV_per_atom": 0, "magnetic_order": "none"}, "notes_on_the_results": {"notes": ["The free electrons' plasma energy is 2.90 eV (3.3 along a, 2.6 along b and 2.7 along c). The plasmon is given for light polarised along a, where the crystal conducts best. That polarisation's ε₁ first rises through zero at 1.10 eV, but with an ε₂ of 31 that is too damped to count as a plasmon. The lowest zero that is sharp, or has little loss, is the plasmon at 14.30 eV.", "For light polarised along a, the ε₂ of the transitions between bands is already over 1 at 0.3 eV, the lowest energy that is looked at, so no onset is given. A clear window, in which it stays under 1 just above the plasmon, is looked for only where the plasmon lies under 5 eV.", "At 633 nm, depending on the polarisation, it reflects 57% along a, 59% along b and 59% along c, a contrast of 2 points.", "The absorption of a small sphere of it in water has no strong, clear peak between 0.5 and 5 eV, but rises to 71 μm² per μm³ by 5 eV. The sphere's plasmon needs ε₁ near −3.5 and a small ε₂.", "From 0.51 eV to 1.10 eV, ε₁ is negative for one polarisation and positive for another, and that is the widest of several such stretches. But to count as hyperbolic it has to be larger in size than ε₂ in both, and no such range is 0.05 eV wide. Within that stretch it comes nearest at 0.95 eV, where ε is −7.3 + 34i along a, 5.5 + 35i along b and 7.6 + 34i along c.", "The remaining notes are on the crystal's structure and ground state.", "Spin–orbit coupling takes the ground state's density of states at the Fermi level from 0.56 to 1.77 per eV per atom. So large a change may come from a sharp peak, and is then unreliable."]}, "run_times": {"this_property": ["r²SCAN single point with independent-particle optics (14 atoms, 288 k-points, 144-point k-mesh for the optics, 213 bands, k·p interpolation between the k-points): 4.5 min on 4 vCPUs (AMD EPYC)."]}}